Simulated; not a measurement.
{"formula": "CsTaCl6", "space_group": "C2/c", "property": "spin–orbit splittings at the band edges", "method": {"name": "r²SCAN with spin–orbit coupling", "program": "dft", "known_error": "In our tests on 11 semiconductors with no atom heavier than tellurium, r²SCAN's split-off energies were typically 5% under the measured ones (in Carrier and Wei, arXiv:cond-mat/0403409), while its gaps are usually too narrow, and its spin splittings have had only one test against measurement (Sakano et al., arXiv:1205.3005)."}, "notes": ["The bands, and so the gap, were made self-consistent with spin–orbit coupling, with no atom moved.", "The crystal has an inversion, which with time reversal keeps every level twofold, so no band's spins are split.", "Coordinates of k are in the reciprocal axes of the conventional cell.", "The remaining notes are on the crystal's structure and ground state.", "The gap of a halide in r²SCAN+rVV10 is typically 25 to 35% too narrow, by our tests."], "values": {"r²SCAN_gap_without_the_coupling_eV": 3.18, "r²SCAN_gap_with_the_coupling_eV": 3.1, "valence_top_at": "near k = (0.33, 0, −0.17)", "conduction_bottom_at": "zone-boundary point k = (0.5, 0.5, −0.5)", "valence_spin_splitting_meV": 0, "valence_spin_splitting_coefficient_α_eV_Å": 0, "conduction_spin_splitting_meV": 0, "conduction_spin_splitting_coefficient_α_eV_Å": 0}, "structure": {"cell": {"a": 12.087, "b": 6.236, "c": 12.196, "beta": 101.45}, "sites": [["Cs", "4e", 0, 0.1069, 0.25], ["Ta", "4c", 0.25, 0.25, 0], ["Cl", "8f", 0.08, 0.3933, 0.897], ["Cl", "8f", 0.1513, 0.058, 0.538], ["Cl", "8f", 0.2148, 0.4156, 0.1636]], "relaxed_in": "r²SCAN+rVV10", "starting_structure": "a calculated one from the Materials Project"}, "ground_state": {"method": "r²SCAN+rVV10", "program": "dft", "energy_above_hull_meV_per_atom": 0, "magnetic_order": "none"}, "notes_on_the_results": {"notes": ["Without the coupling, the conduction edge at the zone-boundary point k = (0.5, 0.5, −0.5) has three levels within 153 meV. With it, the second pair of levels there lies 85 meV higher than the first, and the third 226 meV higher. The closest fit to one threefold level has a split-off energy of 146 meV, with the reverse of the coupling's sign in p orbitals. That doesn't count as a value, since without the coupling another level lies only 99 meV beyond them, and may be among those pairs.", "Without the coupling, the valence edge isn't a threefold level that lies clear of the other bands, so it gets no split-off energy."]}, "run_times": {"this_property": ["r²SCAN single point (16 atoms, 24 k-points): 6 s on 4 vCPUs (AMD EPYC).", "r²SCAN single point (16 atoms, 100 k-points): 6 s on 16 vCPUs (AMD EPYC).", "r²SCAN single point with band energies (16 atoms, 24 k-points, bands at 66 k-points): 13 s on 16 vCPUs (Intel Xeon).", "r²SCAN single point with band energies (16 atoms, 24 k-points, bands at 18 k-points): 9 s on 4 vCPUs (AMD EPYC).", "r²SCAN+SOC single point with band energies (16 atoms, 24 k-points, with a search for the band edges over many further k-points): 16 s on 16 vCPUs (AMD EPYC).", "Together these used 10 vCPU-minutes."]}}